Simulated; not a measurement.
{"formula": "Ti3Fe4Zn", "space_group": "P4/mmm", "property": "electric field gradients and quadrupole couplings", "method": {"name": "r²SCAN", "program": "dft", "known_error": "In our tests on 74 crystals, none a known magnet or with a U, 83 quadrupole couplings lay typically 10% from the measured ones, but small ones can be far off, and in four salts with nearly degenerate d orbitals Fe's Mössbauer splittings were mostly 1.6 to 3 times too large."}, "notes": ["The gradients are for atoms at rest. Vzz is the tensor's principal value of largest size. A coupling is the size of eQVzz/h, for the isotope's tabulated quadrupole moment Q (Stone, IAEA, INDC(NDS)-0833, 2021). A site's number counts its element's sites in the structure's order.", "The gradients are those of the magnetic state, whose order, uneven filling of the orbitals or slight distortion can give a site a gradient or an asymmetry that the structure's symmetry forbids. Where it makes a site's atoms differ, the largest is given. An NQR line leaves out the hyperfine field of that order, which would split it.", "The remaining notes are on the crystal's structure and ground state.", "r²SCAN puts the magnetic metals Cr, Fe and Co too low in energy beside many of their compounds, so one that has been made can seem unstable, most of all where that element is among its competing phases.", "r²SCAN can give a metal moments that are too large, or that the real one lacks, and can choose the wrong order."], "values": {"sites": {"Ti1": {"Vzz_1e21_V_per_m2": -0.11, "asymmetry": 0.0, "isotope": "49Ti", "quadrupole_coupling_size_MHz": 0.642, "highest_NQR_line_MHz": 0.138}, "Ti2": {"Vzz_1e21_V_per_m2": 0.76, "asymmetry": 0.0, "isotope": "49Ti", "quadrupole_coupling_size_MHz": 4.56, "highest_NQR_line_MHz": 0.978}, "Fe1": {"Vzz_1e21_V_per_m2": -0.58, "asymmetry": 0.0}, "Fe2": {"Vzz_1e21_V_per_m2": 1.0, "asymmetry": 0.0}, "Zn": {"Vzz_1e21_V_per_m2": -0.75, "asymmetry": 0.0, "Vzz_axis": "along c (towards a neighbouring Ti)", "isotope": "67Zn", "quadrupole_coupling_size_MHz": 2.22, "highest_NQR_line_MHz": 0.667}}}, "structure": {"cell": {"a": 3.045, "c": 11.619}, "sites": [["Ti", "1a", 0, 0, 0], ["Ti", "2g", 0, 0, 0.2556], ["Fe", "2h", 0.5, 0.5, 0.1287], ["Fe", "2h", 0.5, 0.5, 0.3818], ["Zn", "1b", 0, 0, 0.5]], "relaxed_in": "r²SCAN", "starting_structure": "a calculated one from the Alexandria database"}, "ground_state": {"method": "r²SCAN", "program": "dft", "energy_above_hull_meV_per_atom": 116, "magnetic_order": "ferrimagnetic"}, "notes_on_the_results": {"notes": ["At Ti1, Ti2, Fe1 and Fe2, a coarser mesh of k-points may change the gradient by up to a quarter, or by 0.04 × 10²¹ V/m² where it is small."]}, "run_times": {"this_property": ["r²SCAN single point with electric field gradients, 2 runs (8 atoms, spin-polarised): 66 s (1,734 k-points) and 2.1 min (3,610 k-points) on 16 vCPUs (Intel Xeon)."]}}